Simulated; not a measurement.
{"fragment": "O", "formula": "O", "covered_by": "C2H5*, 3 in the cell, or 2.9 a nm²", "face": "Ru(0001)", "about": "Part of a network of reactions for the thermal atomic layer deposition of Ru on itself. The slab was cut from the crystal at rev-vdW-DF2's lattice (a = 2.711, c = 4.276 Å), and is 6.4 Å thick, with its lowest 50% of atoms held. In rev-vdW-DF2's tests of this slab with Cl, CO and an adatom, a finer k-mesh than the energies' moved an energy of adsorption by up to 0.01 eV (0.5%), a wider cell (where the site was the same) by 0.01 eV (0.6%), and more held layers by 0.07 eV (3.3%), where the percentages are of those energies' mean size.", "method": "Plane-wave PAW DFT in our DFT code. rev-vdW-DF2 made the structures and vibrations, from starts that learned potentials proposed, and r²SCAN+rVV10, optB88-vdW and RPBE are single points on those structures. optB88-vdW is close kin to rev-vdW-DF2, so their agreement shows little. RPBE has no dispersion, so it binds large fragments too weakly, to the slab and to each other. A star marks what is adsorbed. Energies are electronic, with no zero-point energy unless they say so. PET-MAD ran with D3 dispersion. The slab is Ru64, with its lowest 32 atoms held, in a cell of 1.02 nm² by 22.5 Å, with a dipole correction. Its k-mesh is 2×2 shifted for structures and 3×3 shifted for energies, which are extrapolated from a Gaussian smearing of 0.2 eV. Each energy had a search for lower electronic states. rev-vdW-DF2's also tested for a magnet, and the other methods have spin only where it found one. In a bond or a structure the slab's atoms are marked (s) and the layer's (l), and z is from the slab's highest atom under the layer alone. Atoms count as bonded within 1.22 times the sum of their covalent radii plus 0.1 Å, and hollows of different stacking aren't told apart. Wavenumbers are with the slab held still, so by the reduced mass the stretch of a bond to one of its atoms is too low, by up to about half where that atom is much the lighter. The layer is held still too, so the stretch of a heavy atom's bond to one of its light atoms can be several times too low. The layer's copies are spectators, and whatever the equation names is added to them. Every structure has that same count, which stay whole on the slab but are arranged anew, and its energy is taken against the layer alone, as its own search arranged it, which needn't be the lowest way. What is added can squeeze the spectators into the rest of a small cell, which can cost more than on a wide face at this coverage. Only a metal atom that is added, bare or in a complex, may bond to spectators, and not if one of its ligands is their like. Any other bond to one counts as another species, and so as another step. Whether such a layer would form, or last at a process's temperature, isn't tested here.", "the_layer_alone_in_rev-vdW-DF2": {"copies_by_their_bonds": {"C to 3 Ru; H to 1 Ru (×2)": 3}}, "known_errors": ["Against 9 binding energies of H, O and small molecules on Ru, Rh and Ir, derived from measurements, the mean absolute error was 0.33 eV (29% of the mean size) in rev-vdW-DF2, 0.49 (43%) in r²SCAN+rVV10, 0.33 (29%) in optB88-vdW and 0.29 (25%) in RPBE. In rev-vdW-DF2, all of them were too strong. RPBE's error is mostly that of NH₃ and two alkanes, which it binds too weakly or not at all. In rev-vdW-DF2, 7 differences between them of over 0.2 eV (0.61 on average) were 25% off, and 100% had the right sign. So rev-vdW-DF2 missed our pass mark (0.2 eV and 25%, with differences under 50% off and 85% right in sign). Trends between faces are barely tested. No measured case had a halogen, a precursor or a large ligand, or was on Mo or a compound.", "That check is of clean faces. Among spectators only two values were checked, water's binding among O on Ru and CO's barrier to burning among O on Rh (with 0.44 of a layer, against the measured 0.5), and the mean absolute error was 0.18 eV (20% of the mean size) in rev-vdW-DF2, 0.33 (37%) in r²SCAN+rVV10, 0.18 (21%) in optB88-vdW and 0.27 (30%) in RPBE. These are too few for a pass.", "A lower arrangement may exist. A fragment that is no step's reactant has seldom had such a start.", "Of 161 random states and tops on covered faces, a search twice as long from another seed found one lower by over 0.1 eV for 29 (18%), by 1.12 eV at most, and only a higher one for 25. It found one for 1 of the 2 that had none.", "In 14 random cases with no spin in the narrower cells, VASP's r²SCAN+rVV10 gave the saddles' heights over their two ends within 0.008 eV of this program's on average (1.0% of their mean size), and 0.04 eV at worst."], "search": "The learned potential PET-MAD relaxed 72 starts, and then 32 changes to the lowest. Some were set aside, as a spectator broke up (7 starts). Another learned potential relaxed the lowest again. DFT relaxed 6 of the proposed structures.", "reaction": "H2O(g) → O* + H2(g)", "its_energy_eV": {"covered": {"rev-vdW-DF2": -0.6, "r²SCAN+rVV10": -0.65, "optB88-vdW": -0.67, "RPBE": -0.11, "range": "0.56 eV, 110% of their mean size (0.07 eV without RPBE)", "signs": "agree"}, "clean": {"rev-vdW-DF2": -0.63, "r²SCAN+rVV10": -0.72, "optB88-vdW": -0.68, "RPBE": -0.18}}, "rise_from_the_clean_face_eV": {"rev-vdW-DF2": 0.04, "r²SCAN+rVV10": 0.07, "optB88-vdW": 0.02, "RPBE": 0.07, "range": "0.05 eV, of values near zero (0.05 eV without RPBE)", "signs": "too near zero to tell"}, "in_rev-vdW-DF2": {"bonded": "O to 3 Ru", "bonded_on_the_clean_face": "O to 3 Ru", "bonds_to_the_slab_Å": {"O1–Ru(s)": [1.99, 2.0, 2.02]}, "bader_charge_e": -0.88, "work_function_eV": {"the_layer_alone": 4.01, "with_it": 4.06}, "wavenumbers_cm-1": "364 380 460", "to_the_nearest_spectators_Å": ["O1–H(l) 3.58", "O1–C(l) 4.07", "O1–H(l) 4.29"], "structure_Å": "O1 0.00 0.00 1.14; Ru(s) -1.45 -0.81 0.00; Ru(s) 1.42 -0.80 -0.01; Ru(s) 0.00 1.63 -0.01; H(l) -2.80 2.11 1.84; C(l) 3.17 1.83 2.93; H(l) -3.11 -2.30 2.99"}, "run_times": ["a search for a fragment's layers with the learned potential PET-MAD (141 atoms): 2,943 s on 16 vCPUs (AMD EPYC).", "anneals by molecular dynamics, and relaxations with a learned potential, and not DFT (85 atoms): 95 s on one shared H100.", "relaxations with a learned potential, and not DFT, 2 runs (85 to 86 atoms): 4 s each on one shared H100.", "rev-vdW-DF2 relaxation of a slab in our DFT code, 11 runs (85 to 86 atoms): 68 to 778 s each on 16 vCPUs (AMD EPYC, Intel Xeon).", "rev-vdW-DF2 single point on a slab in our DFT code, with a search for lower electronic states, 4 runs (85 to 86 atoms): 36 to 618 s each on 16 vCPUs (AMD EPYC, Intel Xeon).", "a search for a fragment's poses with the learned potential PET-MAD (65 atoms): 27 s on 16 vCPUs (AMD EPYC).", "a search for a fragment's poses among spectators with the learned potential PET-MAD (86 atoms): 434 s on 16 vCPUs (Intel Xeon).", "r²SCAN+rVV10 single point on a slab in our DFT code, with a search for lower electronic states, 2 runs (85 to 86 atoms): 116 to 164 s each on 16 vCPUs (AMD EPYC).", "optB88-vdW single point on a slab in our DFT code, with a search for lower electronic states, 2 runs (85 to 86 atoms): 49 to 195 s each on 16 vCPUs (AMD EPYC, Intel Xeon).", "RPBE single point on a slab in our DFT code, with a search for lower electronic states, 2 runs (85 to 86 atoms): 33 to 41 s each on 16 vCPUs (AMD EPYC).", "rev-vdW-DF2 force constants of an adsorbate by finite differences in our DFT code (86 atoms): 126 s on 16 vCPUs (Intel Xeon)."]}